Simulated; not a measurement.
{"formula": "SrBi3CuS6", "space_group": "Pmc2_1", "property": "electric field gradients and quadrupole couplings", "method": {"name": "r²SCAN", "program": "dft", "known_error": "In our tests on 74 crystals, 83 quadrupole couplings of various elements lay typically 10% from the measured ones, and within 25% four times in five, though small ones can be far off."}, "notes": ["The gradients are for atoms at rest. Vzz is the tensor's principal value of largest size. A coupling is the size of eQVzz/h, for the isotope's tabulated quadrupole moment Q (Stone, IAEA, INDC(NDS)-0833, 2021, and for Bi arXiv:2503.19488). A site's number counts its element's sites in the structure's order. The gradients are calculated with harder PAW data than usual, which can change the gradients at elements other than Bi by about a tenth.", "Spin–orbit coupling is left out, which can move the gradients at and beside Bi. In our tests it moved some heavy elements' by next to nothing, and Bi's in Bi₂Se₃ by over half.", "The remaining notes are on the crystal's structure and ground state.", "The ground state's two gaps alone don't show whether spin–orbit coupling has inverted the bands.", "r²SCAN puts Cu's and Ag's filled d levels too high, so such a compound's gap is typically 0.6 to 1.1 eV too narrow, and can close.", "With spin–orbit coupling a gap in r²SCAN is usually too narrow, unless the bands are inverted, so it needn't be nearer the real one than the gap without."], "caution": "Some of these results are doubtful; see the notes after them.", "values": {"sites": {"Sr": {"Vzz_1e21_V_per_m2": 2.66, "asymmetry": 0.6, "isotope": "87Sr", "quadrupole_coupling_size_MHz": 19.6, "highest_NQR_line_MHz": 3.17}, "Bi1": {"Vzz_1e21_V_per_m2": -19.1, "asymmetry": 0.31, "Vzz_axis": "at 14° to its shortest bond (to S)", "isotope": "209Bi", "quadrupole_coupling_size_MHz": 195, "highest_NQR_line_MHz": 32.3}, "Bi2": {"Vzz_1e21_V_per_m2": -22.2, "asymmetry": 0.02, "Vzz_axis": "towards a neighbouring S", "isotope": "209Bi", "quadrupole_coupling_size_MHz": 227, "highest_NQR_line_MHz": 37.8}, "Bi3": {"Vzz_1e21_V_per_m2": -26.1, "asymmetry": 0.32, "Vzz_axis": "at 22° to its shortest bond (to S)", "isotope": "209Bi", "quadrupole_coupling_size_MHz": 267, "highest_NQR_line_MHz": 44.1}, "Cu": {"Vzz_1e21_V_per_m2": 4.38, "asymmetry": 0.06, "isotope": "63Cu", "quadrupole_coupling_size_MHz": 23.3, "highest_NQR_line_MHz": 11.6}, "S1": {"Vzz_1e21_V_per_m2": 2.97, "asymmetry": 0.47, "isotope": "33S", "quadrupole_coupling_size_MHz": 4.98, "highest_NQR_line_MHz": 2.58}, "S2": {"Vzz_1e21_V_per_m2": -5.52, "asymmetry": 0.19, "isotope": "33S", "quadrupole_coupling_size_MHz": 9.27, "highest_NQR_line_MHz": 4.66}, "S3": {"Vzz_1e21_V_per_m2": -4.37, "asymmetry": 0.75, "isotope": "33S", "quadrupole_coupling_size_MHz": 7.34, "highest_NQR_line_MHz": 4.0}, "S4": {"Vzz_1e21_V_per_m2": 7.58, "asymmetry": 0.25, "isotope": "33S", "quadrupole_coupling_size_MHz": 12.7, "highest_NQR_line_MHz": 6.42}, "S5": {"Vzz_1e21_V_per_m2": -7.46, "asymmetry": 0.36, "isotope": "33S", "quadrupole_coupling_size_MHz": 12.5, "highest_NQR_line_MHz": 6.39}, "S6": {"Vzz_1e21_V_per_m2": -6.13, "asymmetry": 0.97, "isotope": "33S", "quadrupole_coupling_size_MHz": 10.3, "highest_NQR_line_MHz": 5.88}}}, "structure": {"cell": {"a": 4.016, "b": 11.135, "c": 11.792}, "sites": [["Sr", "2a", 0, 0.2476, 0], ["Bi", "2a", 0, 0.0758, 0.2981], ["Bi", "2b", 0.5, 0.2147, 0.6665], ["Bi", "2b", 0.5, 0.4356, 0.3346], ["Cu", "2a", 0, 0.4626, 0.5873], ["S", "2a", 0, 0.0534, 0.6059], ["S", "2a", 0, 0.3112, 0.4352], ["S", "2a", 0, 0.3741, 0.7634], ["S", "2b", 0.5, 0.1068, 0.8624], ["S", "2b", 0.5, 0.2014, 0.1964], ["S", "2b", 0.5, 0.4474, 0.031]], "relaxed_in": "r²SCAN", "starting_structure": "a guess, made by putting other elements into another crystal's structure, and relaxing or resizing it with learned potentials"}, "ground_state": {"method": "r²SCAN", "program": "dft", "energy_above_hull_meV_per_atom": 2, "magnetic_order": "none"}, "notes_on_the_results": {"notes": ["By Löwdin's projections, Bi1's p orbital along the axis of Vzz holds 0.75 electrons, and the two across it 0.70 each on average; Bi2's p orbital along the axis of Vzz holds 0.76 electrons, and the two across it 0.71 each on average; Bi3's p orbital along the axis of Vzz holds 0.77 electrons, and the two across it 0.70 each on average. These counts move charge from anions to cations, so they compare only between sites with like neighbours, and to about 0.03 electron. In our tests an imbalance of under 0.2 electron followed the gradient poorly.", "Where the asymmetry is near 1, Vzz's sign and axis say little."]}, "run_times": {"this_property": ["r²SCAN single point with electric field gradients (22 atoms, 84 k-points, 800 eV cutoff): 65 s on 16 vCPUs (AMD EPYC).", "r²SCAN single point (22 atoms, 84 k-points): 45 s on 16 vCPUs (AMD EPYC).", "Together these used 29 vCPU-minutes."]}}